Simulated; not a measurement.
{"formula": "MnInGaS4", "space_group": "R3m", "property": "magnetocrystalline anisotropy and orbital moments", "method": {"name": "r²SCAN with spin–orbit coupling, in the projected form, by second variation, summed by tetrahedra", "program": "dft", "known_error": "On 20 ferromagnetic metals in our tests, given their measured structures and orders, it had the measured easy direction for 16 and the anisotropy constant within a factor of two for 10, but another order can reverse its sign. r²SCAN has no unique form for spins that can tilt. On 60 random magnets with small cells, in the DFT code but with smearing, older PAW data and coarser k-meshes, the spin–orbit part in its multicollinear form, which we trust less, differed from the projected form's by a median of 21%, and had the other sign for 6. In the projected form, second variation came within 10% of self-consistent runs for 56 of the 58 of those that had both."}, "notes": ["These values belong to the calculated collinear order, which may well not be the real one, and another order would have others.", "The anisotropy is for 0 K, and includes the dipolar energy. We haven't tested the orbital moments against measurements.", "The remaining notes are on the crystal's structure and ground state.", "A non-collinear magnetic order, of which none was calculated, may be lower.", "r²SCAN+rVV10 can give a metal moments that are too large, or that the real one lacks, and can choose the wrong order."], "caution": "The crystal's structure or ground state is in some doubt; see the notes after the results.", "structure": {"cell": {"a": 3.801, "c": 36.214}, "sites": [["Mn", "3a", 0, 0, 0], ["In", "3a", 0, 0, 0.228], ["Ga", "3a", 0, 0, 0.4564], ["S", "3a", 0, 0, 0.1001], ["S", "3a", 0, 0, 0.3543], ["S", "3a", 0, 0, 0.5191], ["S", "3a", 0, 0, 0.9311]], "relaxed_in": "r²SCAN+rVV10", "starting_structure": "a calculated one from the Open Quantum Materials Database"}, "values": {"anisotropy_constant_MJ_per_m3": 0.079, "anisotropy_energy_meV_per_magnetic_atom": 0.074, "easy_axis": "[212]", "hard_axis": "[1 0.50 −0.01]", "direction_is_clear_of_the_k_point_error": true, "orbital_moments_μB": {"spins along [212]": {"Mn": 0.005}, "spins along b": {"Mn": 0.005}}}, "ground_state": {"method": "r²SCAN+rVV10", "program": "dft", "energy_above_hull_meV_per_atom": 89, "magnetic_order": "antiferromagnetic"}, "notes_on_the_results": {"notes": ["In the calculated order, spins are opposed in 2/3 of the Mn–Mn pairs at 3.80 Å. The real crystal's pattern can be another.", "Spin–orbit coupling is added to the collinear state by second variation. In r²SCAN the spin moments within atomic spheres are Mn ±3.95 μB.", "The easiest direction is [212]. Spins along b cost 0.074 meV per magnetic atom more, and along [1 0.50 −0.01], the hardest, 0.182. The barrier between the first two is K = 0.079 MJ/m³, to within about 0.005 from the k-points and how they are summed. The order has less symmetry than the crystal, and this is for the domain whose spins are reversed by the shortest step along [110] and kept by that along b.", "In meV per magnetic atom, the energy along b less that along [212] is made of +0.086 from spin–orbit coupling in second variation with smearing, +0.006 from removing the smearing and −0.018 from the dipolar fields between the atoms (without a sample's shape). Half the change in each element's spin–orbit energy is Mn +0.072, In +0.011, Ga −0.001, S +0.003. That splits what two elements cause together equally between them, and would add up to the first part if second order were exact.", "Orbital moments are means over a site's atoms, projected on orthogonalised (Löwdin) atomic orbitals, in second variation, and positive where parallel to the atom's spin.", "The dipolar part is summed over the spin density of the run without spin–orbit coupling. It leaves out each atom's field on itself, taking an atom to be all the points that lie nearest to it. With touching spheres as the atoms, it would be −0.014 meV per magnetic atom, in place of −0.018.", "In its projected form, r²SCAN sees the spin density only along the direction that is being tested, so a tilt of the spins away from that direction has no exchange field.", "The finest k-mesh has 1,200 points. The directions' energies are summed on it by tetrahedra, which have no smearing but converge more slowly with the k-mesh. The density, the spin and orbital moments and the elements' shares have a Gaussian smearing of 0.1 eV. The PAW data and the cutoff, of 528 eV, are the defaults of the DFT code.", "The remaining notes are on the crystal's structure and ground state.", "In its magnetic order, a distortion strains the crystal by up to 0.3% and shifts atoms by up to 0.02 Å, which is averaged out in the structure that is given.", "The ground state's bands, in r²SCAN+rVV10, touch or overlap only slightly, and that functional can close a real gap."]}, "run_times": {"this_property": ["r²SCAN single point (14 atoms, 150 k-points, spin-polarised): 47 s on 8 vCPUs (Intel Xeon).", "NumPy and SciPy, dipolar sum over the spin density: 10 s on 8 vCPUs (Intel Xeon).", "r²SCAN single point with force-theorem magnetic anisotropy, continued from the converged state (14 atoms, 150 k-points, 1,200-point k-mesh for the non-self-consistent bands, spin-polarised): 15 min on 8 vCPUs (Intel Xeon).", "Together these used 2.1 vCPU-hours."]}}